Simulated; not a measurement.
{"formula": "SiSe2", "space_group": "P2_1/c", "property": "point defect", "of": {"defect": "As on Si's site", "site": ["Si", "4e", 0.3355, 0.1507, 0.7227]}, "method": {"name": "r²SCAN+rVV10 supercell at one k-point, searched from several starting structures in PBEsol, corrected for its size, and set against HSE06's band edges", "program": "VASP 6.6.1, with our DFT code for the band edges and the permittivity, and pydefect 0.10.1 for the correction", "known_error": "Twenty donors' levels were 0.15 eV from measured ones on average, but the seven deeper than 0.1 eV were 0.4 off and the worst 1.4, and localised holes were up to 0.8 eV too deep; formation energies were 0.5 eV off for Schottky and Frenkel pairs, nearly all in halides, and a like calculation of neutral oxygen vacancies was 0.8 eV off."}, "notes": ["Charges from +1 to −1 were calculated, in a supercell of 96 atoms whose images lie 13.7 Å apart. There, at one mean-value k-point, away from Γ, VASP relaxed 13 defect structures with PBEsol, and then, with r²SCAN+rVV10, the best at each charge that the defect held. A relaxation stops, often at its first step in the second functional, once it is predicted to gain under 4 meV more in the first or 8 meV in the second, and that gain is counted. One that runs out of steps may have up to 50 meV left. The size correction (after Kumagai and Oba) uses a static permittivity of 4.4 to 8.0 by axis. Of three sites it is on the one that is lowest at a charge of +1, by 0.04 and 0.29 eV in PBEsol. Its other charges were started only there, and on another site its levels may differ. Of the four sites that Si has, only three were calculated.", "The remaining notes are on the crystal's structure and ground state.", "A crystal with this formula and space group has been made, but this one began from another, predicted structure, and needn't have the same arrangement of atoms.", "The gap in r²SCAN+rVV10 is typically 20 to 30% too narrow, by our tests."], "caution": "Some of these results are doubtful; see the notes after them.", "structure": {"cell": {"a": 6.877, "b": 16.45, "c": 11.982, "beta": 90.69}, "sites": [["Si", "4e", 0.1616, 0.1543, 0.2789], ["Si", "4e", 0.1658, 0.5034, 0.2927], ["Si", "4e", 0.3355, 0.1507, 0.7227], ["Si", "4e", 0.336, 0.693, 0.2247], ["Se", "4e", 0.0888, 0.6707, 0.0996], ["Se", "4e", 0.1617, 0.0274, 0.2011], ["Se", "4e", 0.161, 0.2467, 0.1384], ["Se", "4e", 0.2236, 0.1119, 0.8938], ["Se", "4e", 0.281, 0.0347, 0.6219], ["Se", "4e", 0.3324, 0.6092, 0.3757], ["Se", "4e", 0.3379, 0.676, 0.7879], ["Se", "4e", 0.4177, 0.171, 0.3986]], "relaxed_in": "r²SCAN+rVV10", "starting_structure": "a guess, made by putting other elements into another crystal's structure, and relaxing or resizing it with learned potentials"}, "values": {"host_band_gap_eV": 3.09, "stable_charges": [1, 0, -1], "transition_levels": [{"charges": "+1/0", "above_valence_band_eV": null, "below_conduction_band_eV": null}, {"charges": "0/-1", "above_valence_band_eV": 1.68, "below_conduction_band_eV": 1.41, "kind": "hole localised at the defect"}], "formation_energy_with_fermi_level_at_valence_band_top_eV": {"+1": -0.23, "0": 0.61, "-1": 2.29}, "formation_energy_with_fermi_level_in_mid_gap_eV": 0.61, "growth_for_these_energies": {"favours_the_defect": "most", "chemical_potentials_from_elements_at_0_K_eV": {"As": -0.34, "Si": -1.5}, "in_equilibrium_with": ["elemental Se", "solid As₂Se₃ from the Materials Project"]}, "unpaired_electrons": {"+1": 0, "0": 1, "-1": 0}}, "ground_state": {"method": "r²SCAN+rVV10", "program": "our DFT code", "energy_above_hull_meV_per_atom": 0, "magnetic_order": "none"}, "notes_on_the_results": {"notes": ["Aligned by the mean electrostatic potential, HSE06's valence-band top lies 0.32 eV below r²SCAN+rVV10's, and its conduction-band bottom 0.23 eV above r²SCAN+rVV10's, whose gap is 2.54 eV with the supercell's settings. Unless it is said below, a deep level stays put while those edges move, so its depth changes by that edge's shift.", "The level (+1/0) isn't settled, since if the localised hole comes out too deep, it comes out too near the valence band. The crossing (+1/−1) doesn't depend on that, and lies 1.26 eV above the valence-band top. At the level (0/−1) the hole is localised on a pair of Se that were 4.99 Å apart. Its energy is taken from the orbital that it empties, in the distorted cell with that orbital filled, since r²SCAN would spread it out, and moves with the valence-band top from r²SCAN to HSE06. In our tests holes that spread this far over their neighbours came out 0.2 to 0.3 eV too deep in a cell of the usual size.", "At a charge of +1, it has 4 Se at 2.39 Å, where Si had 4 Se at 2.29 Å. At a charge of −1, it has 4 Se at 2.44 to 2.70 Å, where Si had 4 Se at 2.29 Å, and lies 0.5 Å off the site, and one Se atom has moved 0.7 Å away from the defect's site. At a charge of 0 the defect has the localised hole. It is shared by two Se, which close from 4.99 to 4.52 Å and hold 25% and 21% of its orbital. Another bond of 2.70 Å, between one As and one Se, shortens by 0.16 Å.", "The following capture's numbers are only for information, and aren't settled, since the carrier is loosely trapped, and in GaN such a one's emission came out 0.8 eV too low. At a charge of 0 the defect can capture an electron from the conduction-band bottom, which frees 1.41 eV. The atoms then move, by 6.1 amu^½ Å in mass-weighted distance, and give 0.45 eV to phonons, so the emission peaks at 0.96 eV. Of that relaxation, 0.06 eV is the correction for the cell's size, mostly for the ions' polarisation beyond it. The motion and its forces are only those within the cell. By the forces that set off that motion, the phonons' mean energy is 28 meV, and so the Huang–Rhys factor is 16. That makes the band 0.27 eV wide at half its height in the cold, and 0.38 eV at 300 K. The two states' parabolas cross 0.51 eV up, which is the classical barrier to capture without light. Any error in HSE06's gap passes into these energies.", "These numbers aren't settled, and are only for information. Counted from the valence-band top, the runs put the level (+1/0) at 0.84 eV.", "With the Fermi level less than 0.23 eV above the valence-band top, or less than 0.80 eV below the conduction-band bottom, its energy is below zero, so it would form until it had pushed the Fermi level back.", "Only the nearest neighbours are listed, so longer bonds may be left out. HSE06 often makes so wide a gap too narrow, by a few tenths of an eV or, in the widest, by over 2 eV, so levels may lie further from one edge or both than is given, and one just inside the true gap may be missed. The edges' error also passes into the formation energies of charged states, and of those with a shallow or localised carrier."]}, "run_times": {"this_property": ["Our DFT code, r²SCAN single point, 2 runs (48 atoms): 16 s (8 k-points) and 29 s (36 k-points) on 16 vCPUs (AMD EPYC).", "Our DFT code, r²SCAN single point with band energies, 3 runs (48 atoms): from 18 s (20 k-points, bands at 4 k-points) to 36 s (8 k-points, bands at 28 k-points) on 16 vCPUs (AMD EPYC), summing to 75 s.", "Our DFT code, HSE06 single point with band energies (48 atoms, 4 k-points, bands at 1 k-point): 6.7 min on 32 vCPUs (Intel Xeon).", "Our DFT code, r²SCAN DFPT Γ-point phonons, permittivity and Born charges with their ground state (48 atoms, 12 k-points, 24-point k-mesh for the density and further k-points of its own for the field's response): 7.5 min on 16 vCPUs (AMD EPYC).", "pydefect, finite-size charge corrections, 20 runs: 2 to 5 s each on 4 vCPUs, summing to 53 s.", "Its runs, timed or not, include those on the perfect crystal, and any on an element, but not those behind its hull of competing phases."]}}